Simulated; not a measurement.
{"formula": "CaLaMnSnO6", "space_group": "P1", "property": "effective masses", "method": {"name": "r²SCAN+U without spin–orbit coupling or phonons, as the bare bands' conductivity masses, averaged over each edge's carriers at 300 K", "program": "The DFT code and BoltzTraP2 26.3.1", "known_error": "We have no test on magnets, whose masses depend strongly on the functional and the U."}, "notes": ["A carrier's mass is the harmonic mean over directions.", "The distance to the next band is the least at one k-point, among the states within 0.1 eV of the edge.", "A density-of-states mass is that of one band with both spins which would hold as many carriers.", "The moments are held in their order, which a real crystal may have lost at 300 K. Another order, even of nearly the same energy, can halve or double a heavy mass.", "These masses can depend strongly on the U, and with the same U two codes differed by a quarter in one of our tests. Real carriers in such a crystal may hop as small polarons, which are left out.", "Coordinates of k are in the reciprocal axes of the conventional cell.", "The remaining notes are on the crystal's structure and ground state.", "In our tests on oxides, the gap in r²SCAN with a U missed measured ones by 0.5 eV on average, and was about as often too wide as too narrow.", "r²SCAN+U can choose the wrong magnetic order, or give one to a crystal that really has none.", "With a U, an order of the d orbitals can distort a crystal far more than it really does."], "caution": "Some of these results are doubtful; see the notes after them.", "structure": {"cell": {"a": 5.617, "b": 5.745, "c": 7.746, "alpha": 89.4, "beta": 89.52, "gamma": 86.14}, "sites": [["Ca", "1a", 0, 0, 0], ["Ca", "1a", 0.4891, 0.6028, 0.4982], ["La", "1a", 0.0069, 0.0951, 0.5012], ["La", "1a", 0.5189, 0.509, 0.0011], ["Mn", "1a", 0.0059, 0.5537, 0.2522], ["Mn", "1a", 0.5034, 0.0508, 0.7513], ["Sn", "1a", 0.0071, 0.5519, 0.7503], ["Sn", "1a", 0.5038, 0.0496, 0.2492], ["O", "1a", 0.0918, 0.5827, 0.0099], ["O", "1a", 0.2028, 0.8294, 0.7036], ["O", "1a", 0.2211, 0.8563, 0.2945], ["O", "1a", 0.2945, 0.3574, 0.2977], ["O", "1a", 0.314, 0.3401, 0.6999], ["O", "1a", 0.409, 0.0797, 0.9912], ["O", "1a", 0.589, 0.0175, 0.5094], ["O", "1a", 0.7061, 0.7706, 0.8011], ["O", "1a", 0.7149, 0.7445, 0.2088], ["O", "1a", 0.7893, 0.2393, 0.2022], ["O", "1a", 0.8164, 0.2696, 0.8008], ["O", "1a", 0.9098, 0.5251, 0.4929]], "relaxed_in": "r²SCAN+U (U = 1.7 eV on Mn)", "starting_structure": "a calculated one from the Alexandria database"}, "values": {"electron_mass_mₑ": 1.9, "electron_masses_by_direction_mₑ": {"at 17° from b": 1.7, "at 17° from [1−1−1]": 1.9, "at 25° from a": 2.1}, "electron_density_of_states_mass_mₑ": 1.8, "effective_density_of_conduction_states_at_300_K_per_cm3": 5.8e+19, "conduction_bottom_at": "near k = (0.24, 0.24, 0.04)", "distance_to_the_next_conduction_band_of_its_spin_eV": 0.61, "distance_to_the_conduction_bottom_of_the_other_spin_eV": 1.53, "hole_mass_mₑ": 1.2, "hole_masses_by_direction_mₑ": {"at 8° from [110]": 0.6, "at 14° from the normal to the ab plane": 2.3, "at 15° from [1−10]": 2.5}, "hole_density_of_states_mass_mₑ": 0.92, "effective_density_of_valence_states_at_300_K_per_cm3": 2.2e+19, "valence_top_at": "Γ", "distance_to_the_next_valence_band_of_its_spin_eV": 0.3, "distance_to_the_valence_top_of_the_other_spin_eV": 1.49}, "ground_state": {"method": "r²SCAN+U", "program": "dft", "energy_above_hull_meV_per_atom": 40, "magnetic_order": "ferromagnetic", "kind_of_order_is_decided_in_this_method": false}, "notes_on_the_results": {"notes": ["The gap of these bands, 1.09 eV, is well under HSE06's, 2.39, but HSE06 can overstate the gaps of such compounds, so either may be the nearer.", "The remaining notes are on the crystal's structure and ground state.", "The crystal's relaxation began in space group Pc with 20 atoms in the primitive cell, and didn't keep that symmetry.", "The magnetic order is undecided, since an order that lay near or below parallel spins in rougher runs has no final run on this structure.", "The gap depends on the magnetic order: on the k-points of the final runs in r²SCAN+U, an order with opposed spins at +1.9 meV per Mn has a gap about 0.6 eV wider than the given order's."]}, "run_times": {"this_property": ["r²SCAN+U single point with band energies, 6 runs (20 atoms, 150 k-points, spin-polarised): from 40 s (bands at 1 k-point) to 2.0 min (bands at 287 k-points) on 16 vCPUs (AMD EPYC), summing to 9.7 min.", "BoltzTraP2, band interpolation and Boltzmann transport (20 atoms, 4 bands, 625 irreducible k-points): 6 s on 4 vCPUs (AMD EPYC).", "Together these used 2.6 vCPU-hours."]}}